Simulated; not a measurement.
{"formula": "BeS", "space_group": "F-43m", "property": "point defect", "of": {"defect": "Ga on Be's site"}, "method": {"name": "r²SCAN supercell at one k-point, searched from several starting structures in PBEsol, corrected for its size, and set against HSE06's band edges", "program": "VASP 6.6.1, with our DFT code for the band edges and the permittivity, and pydefect 0.10.1 for the correction", "known_error": "Twenty donors' levels were 0.15 eV from measured ones on average, but the seven deeper than 0.1 eV were 0.4 off and the worst 1.4; formation energies were 0.5 eV off for Schottky and Frenkel pairs, nearly all in halides, and a like calculation of neutral oxygen vacancies was 0.8 eV off."}, "notes": ["Charges from +1 to −1 were calculated, in a supercell of 54 atoms whose images lie 10.3 Å apart. There, at one mean-value k-point, away from Γ, VASP relaxed ten defect structures with PBEsol, and then, with r²SCAN, the best at each charge that the defect held. A relaxation stops, often at its first step in the second functional, once it is predicted to gain under 4 meV more in the first or 8 meV in the second, and that gain is counted. One that runs out of steps may have up to 50 meV left. The size correction (after Kumagai and Oba) uses a static permittivity of 7.1.", "The remaining notes are on the crystal's structure and ground state.", "The gap in r²SCAN is typically 20 to 30% too narrow, by our tests."], "caution": "Some of these results are doubtful; see the notes after them.", "structure": {"cell": {"a": 4.869}, "sites": [["Be", "4a", 0, 0, 0], ["S", "4c", 0.25, 0.25, 0.25]], "relaxed_in": "r²SCAN", "starting_structure": "a measured one from the Crystallography Open Database"}, "values": {"host_band_gap_eV": 4.09, "stable_charges": [1, 0], "further_charges_may_be_stable": true, "transition_levels": [{"charges": "+1/0", "above_valence_band_eV": null, "below_conduction_band_eV": null}], "formation_energy_with_fermi_level_at_valence_band_top_eV": {"+1": -1.58, "0": null, "-1": 6.42}, "formation_energy_with_fermi_level_in_mid_gap_eV": 0.46, "growth_for_these_energies": {"favours_the_defect": "most", "chemical_potentials_from_elements_at_0_K_eV": {"Ga": 0.0, "Be": -0.89}, "in_equilibrium_with": ["solid GaS from the Materials Project"]}, "unpaired_electrons": {"+1": 0, "0": 1}}, "ground_state": {"method": "r²SCAN", "program": "our DFT code", "energy_above_hull_meV_per_atom": 0, "magnetic_order": "none"}, "notes_on_the_results": {"notes": ["Aligned by the mean electrostatic potential, HSE06's valence-band top lies 0.45 eV below r²SCAN's, and its conduction-band bottom 0.04 eV above r²SCAN's, whose gap is 3.60 eV with the supercell's settings. Unless it is said below, a deep level stays put while those edges move, so its depth changes by that edge's shift.", "It isn't known whether the defect can turn negative.", "At a charge of +1, it has 4 S at 2.25 Å, where Be had 4 S at 2.11 Å. At a charge of 0 the defect has the localised electron. 45% of its orbital is on one Ga, with 40% in all on three S nearby. The Ga's 4 bonds to S, of 2.25 Å, lengthen by between 0.07 and 0.13 Å. The Ga moves 0.25 Å relative to those neighbours.", "At a charge of −1 it or the atoms near it can rearrange, but the best such structure that was found misses being stable by 0.36 eV where it comes nearest: it has 3 S at 2.30 Å and 3 Be at 2.58 Å, where Be had 4 S at 2.11 Å, and lies 1.2 Å off the site.", "The following capture's numbers are only for information, and aren't settled, since the energy of one of its two charges isn't. At a charge of 0 the defect can capture a hole from the valence-band top, which frees 3.56 eV. The atoms then move, by 3.0 amu^½ Å in mass-weighted distance, and give 0.78 eV to phonons, so the emission peaks at 2.78 eV. Of that relaxation, 0.11 eV is the correction for the cell's size, mostly for the ions' polarisation beyond it. The motion and its forces are only those within the cell. By the forces that set off that motion, the phonons' mean energy is 47 meV, and so the Huang–Rhys factor is 16. That makes the band 0.45 eV wide at half its height in the cold, and 0.53 eV at 300 K. The two states' parabolas cross 2.5 eV up, which is the classical barrier to capture without light. Any error in HSE06's gap passes into these energies.", "At a charge of 0 the electron is loosely trapped. In our tests such ones came out up to 1.1 eV deeper than in HSE06, so that charge's energy and levels aren't settled.", "These numbers aren't settled, and are only for information. With the Fermi level at the valence-band top, the formation energy came out at 1.98 eV at a charge of 0. A localised carrier's energy is from an orbital of the distorted cell without it, and moves with its band edge from r²SCAN to HSE06. Counted from the valence-band top, the runs put the level (+1/0) at 3.56 eV.", "With the Fermi level less than 1.58 eV above the valence-band top its energy is below zero, so it would form until it had pushed the Fermi level back.", "Only the nearest neighbours are listed, so longer bonds may be left out. HSE06 often makes so wide a gap too narrow, by a few tenths of an eV or, in the widest, by over 2 eV, so levels may lie further from one edge or both than is given, and one just inside the true gap may be missed. The edges' error also passes into the formation energies of charged states, and of those with a shallow or localised carrier."]}, "run_times": {"this_property": ["Our DFT code, r²SCAN single point (2 atoms, 7×7×7 k-mesh): 1 s on 4 vCPUs (Intel Xeon).", "Our DFT code, HSE06 single point with band energies (2 atoms, 6×6×6 k-mesh, bands at 2 k-points): 3 s on 16 vCPUs (AMD EPYC).", "Our DFT code, r²SCAN single point with band energies (2 atoms, 9×9×9 k-mesh, bands at 4 k-points): 2 s on 4 vCPUs (AMD EPYC).", "Our DFT code, r²SCAN DFPT Γ-point phonons, permittivity and Born charges with their ground state (2 atoms, 7×7×7 k-mesh, 8×8×8 k-mesh for the field's response in a reduced basis): 19 s on 4 vCPUs (AMD EPYC).", "pydefect, finite-size charge corrections, 14 runs: 1 to 4 s each on 4 vCPUs (AMD EPYC), summing to 36 s.", "Its runs, timed or not, include those on the perfect crystal, and any on an element, but not those behind its hull of competing phases."]}}